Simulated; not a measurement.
{"formula": "Ca4AuSnN2", "space_group": "Amm2", "property": "plasma frequency and Fermi velocity", "method": {"name": "r²SCAN", "program": "The DFT code and BoltzTraP2 26.3.1", "known_error": "In our tests on 28 metals, its plasma frequencies missed the measured ones by 13% in the median and were mostly too high, most of all in the magnets Fe and FeSn, at 1.7 and 2.6 times the measured."}, "notes": ["BoltzTraP2 interpolated the bands from 1410 irreducible k-points. The sums over the Fermi surface are at 300 K, without spin–orbit coupling. The plasma frequency is Drude's, unscreened. All electrons are taken to have one mean free path λ, which isn't calculated. Correlations that make electrons heavier are left out."], "values": {"plasma_frequency_eV": 3.05, "rms_fermi_velocity_1e5_m_per_s": 6.02, "resistivity_times_mean_free_path_1e-16_ohm_m2": 39.6, "lowest_plasma_frequency_eV": 0.71, "highest_plasma_frequency_eV": 4.51, "resistivity_times_mean_free_path_along_best_axis_1e-16_ohm_m2": 22.5, "resistivity_times_mean_free_path_along_worst_axis_1e-16_ohm_m2": 314}, "structure": {"cell": {"a": 4.931, "b": 3.543, "c": 19.208}, "sites": [["Ca", "2a", 0, 0, 0], ["Ca", "2a", 0, 0, 0.1676], ["Ca", "2b", 0.5, 0, 0.3959], ["Ca", "2b", 0.5, 0, 0.5648], ["Au", "2a", 0, 0, 0.8105], ["Sn", "2b", 0.5, 0, 0.7498], ["N", "2a", 0, 0, 0.5843], ["N", "2b", 0.5, 0, 0.9785]], "relaxed_in": "r²SCAN", "starting_structure": "a calculated one from the Open Quantum Materials Database"}, "ground_state": {"method": "r²SCAN", "program": "dft", "energy_above_hull_meV_per_atom": 37, "magnetic_order": "none"}, "notes_on_the_results": {"notes": ["The plasma frequency is 4.51 eV along b, 2.67 along a and 0.71 along c, with a root mean square of 3.05. On their own k-mesh, these sums have 0.21 states per eV and atom at the Fermi level.", "The resistivity times λ is 22.5 × 10⁻¹⁶ Ω m² along b, 35.5 along a and 314 along c, with a harmonic mean of 39.6."]}, "run_times": {"this_property": ["r²SCAN single point with band energies (8 atoms, 336 k-points, bands at 96 k-points): 31 s on 4 vCPUs (AMD EPYC).", "r²SCAN single point with band energies, 6 runs (8 atoms, 336 k-points): from 14 s (bands at 239 k-points) to 34 s (bands at 1,410 k-points) on 16 vCPUs (AMD EPYC), summing to 2.0 min.", "BoltzTraP2, band interpolation and Boltzmann transport, 4 runs (8 atoms, 3 bands): from 4 s (96 irreducible k-points) to 13 s (1,410 irreducible k-points) on 4 vCPUs (AMD EPYC), summing to 26 s.", "Together these used 37 vCPU-minutes."]}}